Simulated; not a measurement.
{"formula": "CaRh3Sb2", "space_group": "C2/m", "property": "Mössbauer parameters", "of": {"nucleus": "121Sb"}, "method": {"name": "r²SCAN", "program": "dft", "known_error": "In our tests its isomer shifts missed 16 measured ones by 0.5 mm/s on average, and its quadrupole couplings missed 83 measured ones of various elements, three of them Sb's, by 10% in the median."}, "notes": ["The parameters are for atoms at rest. Velocities are for the γ ray of 37.13 keV. The coupling is eQVzz, for the ground level's tabulated quadrupole moment Q of −543 mb (Stone, IAEA, INDC(NDS)-0833, 2021). A site's number counts its element's sites in the structure's order.", "The isomer shift is against InSb, from the density at the nucleus by a straight line that is fitted to the measured shifts of 16 sites. In our tests that line put InSb itself at +0.47 mm/s, and not at zero. How well it ranks similar crystals hasn't been tested.", "Spin–orbit coupling is left out, which can move the gradients at and beside Sb. In our tests it moved some heavy elements' by next to nothing, and Bi's in Bi₂Se₃ by over half."], "values": {"sites": {"Sb1": {"isomer_shift_mm_per_s": 2.34, "quadrupole_coupling_mm_per_s": -3.31, "Vzz_1e21_V_per_m2": 7.56, "asymmetry": 0.47, "Vzz_axis": "at 83° to its shortest bond (to Rh)"}, "Sb2": {"isomer_shift_mm_per_s": 2.35, "quadrupole_coupling_mm_per_s": -2.96, "Vzz_1e21_V_per_m2": 6.75, "asymmetry": 0.55, "Vzz_axis": "along b"}, "Sb3": {"isomer_shift_mm_per_s": 1.59, "quadrupole_coupling_mm_per_s": -3.15, "Vzz_1e21_V_per_m2": 7.19, "asymmetry": 0.09, "Vzz_axis": "at 83° to its shortest bond (to Rh)"}}, "mean_isomer_shift_mm_per_s": 2.1}, "structure": {"cell": {"a": 17.175, "b": 4.175, "c": 10.211, "beta": 107.17}, "sites": [["Ca", "2a", 0, 0, 0], ["Ca", "4i", 0.165, 0, 0.7098], ["Rh", "2d", 0, 0.5, 0.5], ["Rh", "4i", 0.0416, 0, 0.3305], ["Rh", "4i", 0.2132, 0, 0.3931], ["Rh", "4i", 0.3177, 0, 0.037], ["Rh", "4i", 0.3818, 0, 0.7971], ["Sb", "4i", 0.1901, 0, 0.1259], ["Sb", "4i", 0.3603, 0, 0.5397], ["Sb", "4i", 0.4604, 0, 0.2187]], "relaxed_in": "r²SCAN", "starting_structure": "a calculated one from the Alexandria database"}, "ground_state": {"method": "r²SCAN", "program": "dft", "energy_above_hull_meV_per_atom": 26, "magnetic_order": "none"}, "notes_on_the_results": {"notes": ["By Löwdin's projections, Sb1's valence shell holds 1.49 s and 3.46 p electrons, of which the p orbital along the axis of Vzz holds 1.14 electrons, and the two across it 1.16 each on average; Sb2's valence shell holds 1.49 s and 3.38 p electrons, of which the p orbital along the axis of Vzz holds 1.13 electrons, and the two across it 1.12 each on average; Sb3's valence shell holds 1.53 s and 3.44 p electrons, of which the p orbital along the axis of Vzz holds 1.17 electrons, and the two across it 1.14 each on average. These counts move charge from anions to cations, so they compare only between sites with like neighbours, and to about 0.03 electron. In our tests an imbalance of under 0.2 electron followed the gradient poorly. In a few test crystals an s electron was worth about −19 mm/s of shift, and a p electron +1."]}, "run_times": {"this_property": ["r²SCAN single point with electric field gradients, 2 runs (18 atoms): 34 s (288 k-points) and 55 s (540 k-points) on 16 vCPUs.", "r²SCAN single point (18 atoms, 288 k-points): 56 s on 16 vCPUs (Intel Xeon).", "Together these used 39 vCPU-minutes."]}}